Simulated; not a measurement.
{"formula": "OsGe2", "space_group": "C2/m", "property": "Bader charges", "method": {"name": "r²SCAN, with Bader's analysis of the density", "program": "our DFT code", "known_error": "In our tests on over 100 crystals, our DFT code's and VASP's mean charges of an element differed by 0.01 e in the median, and by about 0.3 e at most, in perchlorates, where our DFT code's match a calculation with all the electrons."}, "notes": ["A Bader charge is not an oxidation state: in a salt it's usually smaller, and in an alloy it also counts how the atoms share the space.", "Our own script averages the atoms' charges, and gives any maximum of the density on a bond between two like atoms of a non-metal or metalloid to those atoms.", "Electrons between the atoms, as in an electride, count as an atom's unless the density has a maximum there.", "The values leave out spin–orbit coupling."], "caution": "The crystal's structure or ground state is in some doubt; see the notes after the results.", "values": {"mean_charges_e": {"Os": -0.65, "Ge": 0.32}, "mean_basin_volumes_Å3": {"Os": 18.2, "Ge": 14.5}}, "structure": {"cell": {"a": 8.995, "b": 3.112, "c": 7.711, "beta": 119.2}, "sites": [["Os", "4i", 0.1545, 0, 0.2012], ["Ge", "4i", 0.144, 0, 0.5321], ["Ge", "4i", 0.3987, 0, 0.1085]], "relaxed_in": "r²SCAN", "starting_structure": "a calculated one from the Materials Project"}, "ground_state": {"method": "r²SCAN", "program": "our DFT code", "energy_above_hull_meV_per_atom": 0, "magnetic_order": "none"}, "notes_on_the_results": {"notes": ["The remaining notes are on the crystal's structure and ground state.", "The ground state's bands, in r²SCAN, touch or overlap only slightly, and that functional can close a real gap."]}, "run_times": {"this_property": ["Our DFT code, r²SCAN single point with Bader charges (6 atoms, 1,080 k-points): 33 s on 4 vCPUs (AMD EPYC)."]}}